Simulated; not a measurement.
{"formula": "NaTlMgI4", "space_group": "P2_1/m", "property": "Bader charges", "method": {"name": "r²SCAN+rVV10, with Bader's analysis of the density", "program": "our DFT code", "known_error": "In our tests on over 100 crystals, our DFT code's and VASP's mean charges of an element differed by 0.01 e in the median, and by about 0.3 e at most, in perchlorates, where our DFT code's match a calculation with all the electrons."}, "notes": ["A Bader charge is not an oxidation state: in a salt it's usually smaller, and in an alloy it also counts how the atoms share the space.", "Our own script averages the atoms' charges, and gives any maximum of the density on a bond between two like atoms of a non-metal or metalloid to those atoms.", "The values leave out spin–orbit coupling.", "The remaining notes are on the crystal's structure and ground state.", "Without spin–orbit coupling, the gap in r²SCAN+rVV10 of a halide of Tl or Pb is typically about 10% too narrow.", "With spin–orbit coupling a gap in r²SCAN+rVV10 is usually too narrow, so it needn't be nearer the real one than the gap without."], "structure": {"cell": {"a": 7.601, "b": 8.043, "c": 9.175, "beta": 106.58}, "sites": [["Na", "2e", 0.2338, 0.25, 0.0658], ["Tl", "2e", 0.2128, 0.25, 0.55], ["Mg", "2e", 0.7649, 0.25, 0.181], ["I", "2e", 0.5408, 0.25, 0.8942], ["I", "2e", 0.5736, 0.25, 0.3873], ["I", "4f", -0.0114, 0.0063, 0.7679]], "relaxed_in": "r²SCAN+rVV10", "starting_structure": "a calculated one from the Alexandria database"}, "values": {"mean_charges_e": {"Na": 0.88, "Tl": 0.65, "Mg": 1.64, "I": -0.79}, "mean_basin_volumes_Å3": {"Na": 11.3, "Tl": 33.4, "Mg": 6.9, "I": 54.3}}, "ground_state": {"method": "r²SCAN+rVV10", "program": "our DFT code", "energy_above_hull_meV_per_atom": 60, "magnetic_order": "none"}, "run_times": {"this_property": ["Our DFT code, r²SCAN+rVV10 single point with Bader charges (14 atoms, 72 k-points): 23 s on 16 vCPUs (Intel Xeon)."]}}